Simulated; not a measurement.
{"formula": "TmNi4Au", "space_group": "F-43m", "property": "surface energy and work function", "of": {"face": "(1 1 0)", "termination": "half a plane of Ni, with TmNi2Au at 1.21 Å beneath it as cut"}, "method": {"name": "r²SCAN on a slab", "program": "our DFT code", "known_error": "In our r²SCAN tests on four faces of Fe and Ni, work functions were 0.25 to 1.0 eV too low, and Fe's mean surface energy matched measurement; other magnets' are untested."}, "notes": ["The slab was started in the crystal's magnetic order, and no other was tried at the face.", "The surface stress is rough: in our test on one face of a metal, it went from 0.8 to 1.9 N/m with the mesh and the thickness.", "The moments are sizes, for each element's outermost atoms, however deep those lie. Each is within a sphere whose radius is about 0.4 of its atom's shortest bond, so a change in that bond at the face changes the value by that alone.", "The cut leaves half of one plane on each side, and a face that ends in a whole plane can have very different values.", "The cut breaks 24.0 Tm–Ni (2.85 Å), 18.0 Ni–Au (2.85 Å), 18.0 Ni–Ni (2.44 Å) and 6.0 Tm–Au (2.97 Å) bonds per nm², for the two new faces together.", "The slab is bare and stoichiometric. A learned potential (PET-OMat) chose its cut and starting positions, from which r²SCAN relaxed it. A reconstruction may have been missed, and no other thickness was tried.", "The values leave out spin–orbit coupling.", "The remaining notes are on the crystal's structure and ground state.", "Tm is calculated as trivalent, with its 4f electrons held in the core, so their moment and levels are left out. Its PAW file is pslibrary's, regenerated with an added f projector that was set by agreement with VASP.", "The ground state's values with spin–orbit coupling are our DFT code's without it, plus the changes that VASP finds in r²SCAN, since our DFT code can't add it with our PAW files that hold 4f electrons in the core."], "caution": "The crystal's structure or ground state is in some doubt; see the notes after the results.", "structure": {"cell": {"a": 6.867}, "sites": [["Tm", "4a", 0, 0, 0], ["Ni", "16e", 0.6242, 0.6242, 0.6242], ["Au", "4c", 0.25, 0.25, 0.25]], "relaxed_in": "r²SCAN", "starting_structure": "a calculated one from the Materials Project", "slab": {"atoms": 30, "thickness_A": 12.1, "surface_cell": {"a": 4.86, "b": 6.87, "gamma": 90.0}}}, "values": {"surface_energy_J_per_m2": 2.0, "work_function_eV": 3.91, "tensile_surface_stress_averaged_over_directions_N_per_m": 1.6, "outer_atoms_move_out_from_slab_middle_A": {"Ni": -0.18}, "moment_within_spheres_of_topmost_atoms_μB": {"Ni": 0.62}, "their_moment_within_spheres_in_the_crystal_μB": {"Ni": 0.4}}, "ground_state": {"method": "r²SCAN", "program": "our DFT code", "energy_above_hull_meV_per_atom": 7, "magnetic_order_without_4f_moments": "ferromagnetic"}, "notes_on_the_results": {"notes": ["Another cut of this face gives 1.97 J/m², as the mean of its two sides.", "The remaining notes are on the crystal's structure and ground state.", "DFT often gives a metal weak moments, outside its 4f shells, that the real one lacks, so this one's may not be real. In the real crystal, ordered 4f spins can induce such weak moments, and set their order."]}, "run_times": {"this_property": ["The learned potential PET-OMat, first guess at the structure, which DFT may not use (6 atoms): 6 s on 4 vCPUs (Intel Xeon).", "The learned potential PET-OMat, screening and relaxations of candidate slabs, 3 runs (at most 96 atoms): from 26 s (1 face) to 2.6 min (7 faces) on 16 vCPUs, summing to 3.8 min.", "Our DFT code, r²SCAN relaxation in a fixed cell, 5 runs (spin-polarised, cell with vacuum): from 63 s (18 atoms, 64 k-points, 4 steps) to 4.2 min (30 atoms, 48 k-points, 4 steps) on 16 vCPUs (Intel Xeon), summing to 14 min.", "Our DFT code, r²SCAN single point, 7 runs (spin-polarised): from 54 s (18 atoms, 144 k-points, cell with vacuum) to 5.0 min (30 atoms, 96 k-points, cell with vacuum) on 16 vCPUs (Intel Xeon), summing to 21 min.", "Our DFT code, r²SCAN single point, 2 runs (6 atoms, spin-polarised): 86 s (2,448 k-points) and 97 s (2,736 k-points) on 4 vCPUs (AMD EPYC).", "Together these used 11 vCPU-hours.", "These runs were for 5 cuts of its faces together."]}}